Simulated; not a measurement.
{"formula": "Sr2Au4Zn3In", "space_group": "P-4m2", "property": "Mössbauer parameters", "of": {"nucleus": "197Au"}, "method": {"name": "r²SCAN", "program": "dft", "known_error": "Those of linear gold(I) were 11 to 38% too small, and those of square-planar gold(III) up to 1.9 mm/s off, most of all where the measured one is near zero."}, "notes": ["Spin–orbit coupling is left out, which can move the gradients at and beside Au and In. In our tests it moved some heavy elements' by next to nothing, and Bi's in Bi₂Se₃ by over half.", "The line was fitted to shifts from −1.47 to +2.45 mm/s, so one outside that range may be further off."], "values": {"sites": {"Au1": {"isomer_shift_mm_per_s": null, "quadrupole_splitting_mm_per_s": 2.06, "Vzz_1e21_V_per_m2": 19.4, "asymmetry": 0, "Vzz_axis": "along c"}, "Au2": {"isomer_shift_mm_per_s": null, "quadrupole_splitting_mm_per_s": 1.87, "Vzz_1e21_V_per_m2": 17.6, "asymmetry": 0, "Vzz_axis": "along c"}, "Au3": {"isomer_shift_mm_per_s": null, "quadrupole_splitting_mm_per_s": 1.04, "Vzz_1e21_V_per_m2": 9.48, "asymmetry": 0.46, "Vzz_axis": "at right angles to c"}}}, "structure": {"cell": {"a": 4.586, "c": 10.545}, "sites": [["Sr", "2g", 0, 0.5, 0.2368], ["Au", "1a", 0, 0, 0], ["Au", "1b", 0.5, 0.5, 0], ["Au", "2g", 0, 0.5, 0.6422], ["Zn", "1c", 0.5, 0.5, 0.5], ["Zn", "2g", 0, 0.5, 0.883], ["In", "1d", 0, 0, 0.5]], "relaxed_in": "r²SCAN", "starting_structure": "a calculated one from the Alexandria database"}, "ground_state": {"method": "r²SCAN", "program": "dft", "energy_above_hull_meV_per_atom": 12, "magnetic_order": "none"}, "notes_on_the_results": {"notes": ["The parameters are for atoms at rest. Velocities are for the γ ray of 77.3 keV. The splitting has the sign of eQVzz, for the ground level's tabulated quadrupole moment Q of +547 mb (Stone, IAEA, INDC(NDS)-0833, 2021). A site's number counts its element's sites in the structure's order.", "At Au1 the isomer shift comes out as +4.66 mm/s.", "At Au2 the isomer shift comes out as +4.56 mm/s.", "At Au3 the isomer shift comes out as +4.81 mm/s.", "By Löwdin's projections in the DFT code, Au1's d orbitals hold 9.77 electrons, and dxy + dx²−y² − (dxz + dyz)/2 − dz² is 0.00, with z along the axis of Vzz; Au2's d orbitals hold 9.77 electrons, and dxy + dx²−y² − (dxz + dyz)/2 − dz² is 0.00, with z along the axis of Vzz; Au3's d orbitals hold 9.70 electrons, and dxy + dx²−y² − (dxz + dyz)/2 − dz² is −0.02, with z along the axis of Vzz. These counts move charge from anions to cations, so they compare only between sites with like neighbours, and to about 0.03 electron. A positive imbalance makes Vzz more positive, but uneven p orbitals, which aren't counted, often outweigh it.", "The isomer shift is against a source in Pt, from the density at the nucleus by a straight line that is fitted to the measured shifts of 12 sites. It misses those by nearly a fifth of their range, so the shift isn't given as a value."]}, "run_times": {"this_property": ["r²SCAN single point with electric field gradients (10 atoms, 1,800 k-points): 2.9 min on 4 vCPUs (Intel Xeon).", "r²SCAN single point with electric field gradients on a coarser k-mesh as a check (10 atoms, 800 k-points): 2.2 min on 4 vCPUs (Intel Xeon).", "r²SCAN single point (10 atoms, 384 k-points): 41 s on 4 vCPUs (AMD EPYC).", "Together these used 23 vCPU-minutes."]}}